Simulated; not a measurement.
{"formula": "Ba4BiSbO8", "space_group": "Cmmm", "property": "band gap under pressure", "method": {"name": "r²SCAN, from cells of slightly less and more volume with the shape and atoms relaxed, at 0 K", "program": "dft", "known_error": "In our tests of r²SCAN on nine mostly stiff crystals without moments, the gap's dE/d ln V was on average 1.0 eV from the measured one and its dE/dP 7 meV per GPa, though a soft crystal's error per GPa can be many times that."}, "notes": ["The slopes leave out spin–orbit coupling, which can change them.", "The remaining notes are on the crystal's structure and ground state.", "With spin–orbit coupling a gap in r²SCAN is usually too narrow, so it needn't be nearer the real one than the gap without."], "caution": "Some of these results are doubtful; see the notes after them.", "values": {"gap_slope_with_pressure_meV_per_GPa": 7.9, "gap_slope_with_log_volume_eV": -0.8, "least_direct_gap_slope_with_log_volume_eV": -2.35, "hydrostatic_bulk_modulus_GPa": 101}, "structure": {"cell": {"a": 6.031, "b": 13.495, "c": 6.089}, "sites": [["Ba", "4i", 0, 0.355, 0], ["Ba", "4j", 0, 0.1482, 0.5], ["Bi", "2a", 0, 0, 0], ["Sb", "2c", 0.5, 0, 0.5], ["O", "4i", 0, 0.1721, 0], ["O", "4j", 0, 0.3488, 0.5], ["O", "8o", 0.2647, 0, 0.2723]], "relaxed_in": "r²SCAN", "starting_structure": "a guess, made by putting other elements into another crystal's structure, and relaxing or resizing it with learned potentials"}, "ground_state": {"method": "r²SCAN", "program": "dft", "energy_above_hull_meV_per_atom": 5, "band_gap_eV": 2.12, "band_gap_with_spin_orbit_eV": 1.92, "magnetic_order": "none"}, "notes_on_the_results": {"notes": ["With 2% less and more volume (steps of 0.02 in ln V), and the shape and atoms relaxed, the pressure changes by +2.12 and −1.92 GPa, which is a bulk modulus of 101 GPa. Each 1% of volume changes a by 0.34%, b by 0.32% and c by 0.34%.", "The r²SCAN gap changes by +16 meV when squeezed and by −16 meV when stretched, so dE/d ln V is −0.80 eV and dE/dP is 7.9 meV per GPa.", "The least direct gap changes by +48 meV when squeezed and by −46 meV when stretched, so its dE/d ln V is −2.35 eV and its dE/dP is 23.2 meV per GPa.", "A small strain leads to a lower energy, so the structure may be unstable, and these results are for it with its symmetry kept.", "A slope of under 1 eV in the volume is within the method's error, so even its sign is unsure.", "The remaining notes are on the crystal's structure and ground state.", "Without spin–orbit coupling, a wide gap in r²SCAN of an oxide of Bi is typically within about 10% of the measured edge of absorption."]}, "run_times": {"this_property": ["r²SCAN relaxation in a fixed cell, 6 runs (14 atoms, 144 k-points): from 8 s (1 step) to 17 s (4 steps) on 16 vCPUs (AMD EPYC), summing to 85 s.", "r²SCAN single point with band energies, 3 runs (14 atoms, 36 k-points, bands at 37 k-points): 15 to 17 s each on 4 vCPUs (AMD EPYC), summing to 49 s.", "Together these used 26 vCPU-minutes."]}}